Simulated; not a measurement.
{"formula": "Na2RuO4", "space_group": "P2_1/c", "property": "electric field gradients and quadrupole couplings", "method": {"name": "r²SCAN", "program": "dft", "known_error": "In our tests on 74 crystals, none a known magnet or with a U, 83 quadrupole couplings lay typically 10% from the measured ones, but small ones can be far off, and in four salts with nearly degenerate d orbitals Fe's Mössbauer splittings were mostly 1.6 to 3 times too large."}, "notes": ["The gradients are for atoms at rest. Vzz is the tensor's principal value of largest size. A coupling is the size of eQVzz/h, for the isotope's tabulated quadrupole moment Q (Stone, IAEA, INDC(NDS)-0833, 2021). A site's number counts its element's sites in the structure's order.", "The gradients are those of the magnetic state, whose order, uneven filling of the orbitals or slight distortion can give a site a gradient or an asymmetry that the structure's symmetry forbids. Where it makes a site's atoms differ, the largest is given. An NQR line leaves out the hyperfine field of that order, which would split it.", "The remaining notes are on the crystal's structure and ground state.", "r²SCAN can choose the wrong magnetic order, or give one to a crystal that really has none."], "caution": "Some of these results are doubtful; see the notes after them.", "structure": {"cell": {"a": 10.635, "b": 7.013, "c": 10.838, "beta": 119.37}, "sites": [["Na", "4e", 0.1489, 0.0823, 0.0795], ["Na", "4e", 0.1946, 0.5431, 0.0897], ["Na", "4e", 0.3125, 0.0153, 0.9132], ["Na", "4e", 0.3441, 0.5011, 0.899], ["Ru", "4e", 0.0003, 0.2432, 0.7514], ["Ru", "4e", 0.4983, 0.7265, 0.7514], ["O", "4e", 0.0176, 0.1448, 0.6115], ["O", "4e", 0.0211, 0.5082, 0.3423], ["O", "4e", 0.1605, 0.1877, 0.407], ["O", "4e", 0.1732, 0.7371, 0.2642], ["O", "4e", 0.3362, 0.2231, 0.7532], ["O", "4e", 0.3345, 0.6388, 0.6126], ["O", "4e", 0.4513, 0.525, 0.1503], ["O", "4e", 0.493, 0.6832, 0.4]], "relaxed_in": "r²SCAN", "starting_structure": "a measured one from the Crystallography Open Database"}, "values": {"sites": {"Na1": {"Vzz_1e21_V_per_m2": 0.61, "asymmetry": 0.55, "Vzz_axis": "at 70° to its shortest bond (to O)", "isotope": "23Na", "quadrupole_coupling_size_MHz": 1.53, "highest_NQR_line_MHz": 0.805}, "Na2": {"Vzz_1e21_V_per_m2": -0.52, "asymmetry": 0.77, "Vzz_axis": "at 32° to its shortest bond (to O)", "isotope": "23Na", "quadrupole_coupling_size_MHz": 1.3, "highest_NQR_line_MHz": 0.709}, "Na3": {"Vzz_1e21_V_per_m2": 0.82, "asymmetry": 0.46, "Vzz_axis": "at 90° to its shortest bond (to O)", "isotope": "23Na", "quadrupole_coupling_size_MHz": 2.06, "highest_NQR_line_MHz": 1.07}, "Na4": {"Vzz_1e21_V_per_m2": 0.42, "asymmetry": 0.89, "Vzz_axis": "at 53° to its shortest bond (to O)", "isotope": "23Na", "quadrupole_coupling_size_MHz": 1.05, "highest_NQR_line_MHz": 0.592}, "Ru1": {"Vzz_1e21_V_per_m2": -15.7, "asymmetry": 0.28, "isotope": "101Ru", "quadrupole_coupling_size_MHz": 174, "highest_NQR_line_MHz": 51.6}, "Ru2": {"Vzz_1e21_V_per_m2": -14.7, "asymmetry": 0.42, "isotope": "101Ru", "quadrupole_coupling_size_MHz": 163, "highest_NQR_line_MHz": 47.5}, "O1": {"Vzz_1e21_V_per_m2": 8.23, "asymmetry": 0.44, "isotope": "17O", "quadrupole_coupling_size_MHz": 5.09, "highest_NQR_line_MHz": 1.47}, "O2": {"Vzz_1e21_V_per_m2": 8.3, "asymmetry": 0.6, "isotope": "17O", "quadrupole_coupling_size_MHz": 5.14, "highest_NQR_line_MHz": 1.45}, "O3": {"Vzz_1e21_V_per_m2": 8.83, "asymmetry": 0.56, "isotope": "17O", "quadrupole_coupling_size_MHz": 5.47, "highest_NQR_line_MHz": 1.55}, "O4": {"Vzz_1e21_V_per_m2": 9.11, "asymmetry": 0.8, "isotope": "17O", "quadrupole_coupling_size_MHz": 5.64, "highest_NQR_line_MHz": 1.54}, "O5": {"Vzz_1e21_V_per_m2": 9.25, "asymmetry": 0.73, "isotope": "17O", "quadrupole_coupling_size_MHz": 5.73, "highest_NQR_line_MHz": 1.58}, "O6": {"Vzz_1e21_V_per_m2": 8.38, "asymmetry": 0.47, "isotope": "17O", "quadrupole_coupling_size_MHz": 5.19, "highest_NQR_line_MHz": 1.5}, "O7": {"Vzz_1e21_V_per_m2": 8.4, "asymmetry": 0.72, "isotope": "17O", "quadrupole_coupling_size_MHz": 5.2, "highest_NQR_line_MHz": 1.44}, "O8": {"Vzz_1e21_V_per_m2": 8.15, "asymmetry": 0.4, "isotope": "17O", "quadrupole_coupling_size_MHz": 5.04, "highest_NQR_line_MHz": 1.47}}}, "ground_state": {"method": "r²SCAN", "program": "dft", "energy_above_hull_meV_per_atom": 0, "magnetic_order": "antiferromagnetic"}, "notes_on_the_results": {"notes": ["Where the asymmetry is near 1, Vzz's sign and axis say little.", "The remaining notes are on the crystal's structure and ground state.", "Learned potentials relaxed some other structures of this formula and put them higher, and DFT didn't calculate them, so one may still be lower.", "Without a U, the gap in r²SCAN of a compound with moments on an open d shell can be several times too narrow.", "The ground state leaves out spin–orbit coupling, which is strong on Ru, and can change or remove the moments, and with them the order and any gap."]}, "run_times": {"this_property": ["r²SCAN single point with electric field gradients (56 atoms, 60 k-points, spin-polarised): 3.5 min on 16 vCPUs (AMD EPYC)."]}}